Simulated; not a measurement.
{"formula": "Ru3PtGa4", "space_group": "Pmmm", "property": "Bader charges", "method": {"name": "r²SCAN, with Bader's analysis of the density", "program": "our DFT code", "known_error": "In our tests on over 100 crystals, our DFT code's and VASP's mean charges of an element differed by 0.01 e in the median, and by about 0.3 e at most, in perchlorates, where our DFT code's match a calculation with all the electrons."}, "notes": ["Sites are numbered by element in the order of the structure's list, and are given only where an element's atoms differ by 0.05 e or more.", "A Bader charge is not an oxidation state: in a salt it's usually smaller, and in an alloy it also counts how the atoms share the space.", "Our own script averages the atoms' charges, and gives any maximum of the density on a bond between two like atoms of a non-metal or metalloid to those atoms.", "Electrons between the atoms, as in an electride, count as an atom's unless the density has a maximum there.", "The values leave out spin–orbit coupling."], "structure": {"cell": {"a": 3.073, "b": 4.213, "c": 8.479}, "sites": [["Ru", "1a", 0, 0, 0], ["Ru", "2r", 0, 0.5, 0.2572], ["Pt", "1c", 0, 0, 0.5], ["Ga", "1f", 0.5, 0.5, 0], ["Ga", "1h", 0.5, 0.5, 0.5], ["Ga", "2s", 0.5, 0, 0.2406]], "relaxed_in": "r²SCAN", "starting_structure": "a calculated one from the Alexandria database"}, "values": {"mean_charges_e": {"Ru": -0.56, "Pt": -0.92, "Ga": 0.65}, "charges_of_unlike_sites_e": {"Ru1": -0.63, "Ru2": -0.53, "Ga1": 0.58, "Ga2": 0.74, "Ga3": 0.65}, "mean_basin_volumes_Å3": {"Ru": 16.3, "Pt": 18.2, "Ga": 10.7}}, "ground_state": {"method": "r²SCAN", "program": "our DFT code", "energy_above_hull_meV_per_atom": 12, "magnetic_order": "none"}, "notes_on_the_results": {"notes": ["The remaining notes are on the crystal's structure and ground state.", "The crystal lies 12 meV per atom above another structure of this formula, one built by analogy with a form of Sc₄Ru₃Pt, in space group R-3m."]}, "run_times": {"this_property": ["Our DFT code, r²SCAN single point with Bader charges (8 atoms, 800 k-points): 37 s on 4 vCPUs (AMD EPYC)."]}}